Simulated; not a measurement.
{"material": "amorphous Si₁O₀.₄₄N₁.₀₄ on GaSb", "family": "amorphous insulators on silicon, germanium and other cubic channels", "design": {"channel": "GaSb", "host": "Si", "guest": null, "share": 0.5, "nitrogen": 0.7}, "what": "one periodic stack of amorphous Si₁O₀.₄₄N₁.₀₄ and GaSb(001), with two interfaces", "formula": "Ga48N88O38Sb40Si79", "method": "A stack is periodic, with two abrupt interfaces on GaSb(001), and has no native oxide, interlayer, hydrogen or fixed charge. Both of the channel's faces end in Ga. The insulator has just enough extra anions to take the electrons of the faces' cut bonds. The insulator was melted and quenched between the faces by the learned potential PET-MAD, with every mass set to 25 u, under restraints that keep the channel whole, its back bonds free of anions, the anions apart and the film unpolarised. Then r²SCAN relaxed it for up to about eight steps at one k-point, with the channel's inner planes held, and lined up the two sides by the potentials at their atoms. The insulator's edges are medians over 5 cells of the glass alone, which PET-MAD quenched and r²SCAN relaxed. They are from PBE0 with 1/ε∞ of exact exchange, in one snapshot of PET-MAD's zero-point and 300 K vibrations. The channel's edges are HSE06's at r²SCAN's lattice, with the valence edge raised as spin–orbit coupling raises r²SCAN's. The code is our DFT code, but for the channel's lattice and spin–orbit shift and the glass's ε∞, which are VASP's.", "check_against_measurements": {"summary": "This method failed its check, against internal photoemission from one group on 12 channels and photoemission from seven groups on silicon. Between channels, a change in the insulator's conduction edge over the channel's valence edge was 0.68 eV off (root mean square), where 0.5 was allowed and predicting no change gives 0.70. A change of insulator was 0.69 eV off for electrons, against 0.64, and 0.87 for holes, against 0.92. Without silica, both were about twice as far off as predicting no change. Against internal photoemission, the conduction edges of insulators other than silica lay 0.5 eV too low on silicon, on average, and 0.5 eV too high on germanium. Barriers for holes were 0.7 eV too high on average, and Al₂O₃'s and HfO₂'s on silicon 0.9 to 2.3 eV too high. Nine of the alloy channels weren't compared, SiGe among them. The channel's gap, which the barrier for electrons subtracts, is unchecked, as are the density, the permittivity and the bonds.", "properties": {}}, "caveats": ["The potential feels no long-range field, and it sets where the ions near the interface end up, and so the interface's dipole. Melting eight pairs again in r²SCAN moved their mean barriers by up to 0.7 eV, and the standard errors leave that out.", "A stack has a gap if r²SCAN gives it over 0.3 eV at its one k-point. The others are averaged in, and the mean is unsound if they are the majority.", "By our own rule, a cell is partly crystallised if its cations' strongest Bragg peak is over half a perfect crystal's. Glassy ones have 0.15 to 0.4 of it, and some lie between.", "The hybrid's gaps of these glasses can miss those of real films by about 2 eV either way. Silica's is 9.9 eV against a measured 8.9 (Afanas'ev and Stesmans, 2000)."], "this_stack": {"electron_barrier_ev": null, "hole_barrier_ev": null, "r2scan_gap_at_one_k_point_ev": 0.151}, "mean_of_all_stacks": {"electron_barrier_ev": null, "hole_barrier_ev": null, "percent_with_a_gap": 20.0}, "partly_crystallised": false, "strongest_bragg_peak_of_the_cations": 0.156, "mean_atom_of_the_channel_faces": {"bonds_to_insulator_anions": 1.812, "bonds_to_insulator_cations": 0.25, "bonds_along_the_face": 0.0, "share_with_under_four_bonds": 0.312}, "largest_force_left_ev_angstrom": 0.395, "quench_ps": 13.8, "structure_from_learned_potential": {"lattice_angstrom": [[12.272, 0.0, 0.0], [0.0, 12.272, 0.0], [0.0, 0.0, 34.075]], "sites_fractional": [["Ga", 0.0116, 0.0228, 0.4633], ["Ga", 0.2119, 0.2268, 0.4663], ["Ga", 0.9782, 0.525, 0.4434], ["Ga", 0.2103, 0.6822, 0.4346], ["Ga", 0.4502, 0.9527, 0.4377], ["Ga", 0.8167, 0.308, 0.4482], ["Ga", 0.5321, 0.4706, 0.43], ["Ga", 0.8022, 0.7976, 0.4698], ["Sb", 0.1194, 0.3729, 0.4106], ["Sb", 0.3552, 0.1309, 0.4108], ["Sb", 0.1196, 0.8749, 0.4101], ["Sb", 0.3846, 0.6125, 0.3939], ["Sb", 0.6531, 0.3443, 0.3916], ["Sb", 0.8838, 0.1268, 0.4111], ["Sb", 0.6304, 0.861, 0.4117], ["Sb", 0.8532, 0.6501, 0.401], ["Ga", 0.004, 0.2498, 0.3622], ["Ga", 0.2431, 0.9967, 0.3626], ["Ga", 0.9999, 0.7549, 0.3608], ["Ga", 0.2416, 0.4881, 0.3595], ["Ga", 0.4902, 0.2384, 0.3595], ["Ga", 0.7464, 0.9992, 0.3642], ["Ga", 0.5045, 0.7572, 0.3587], ["Ga", 0.7537, 0.5055, 0.3574], ["Sb", 0.125, 0.125, 0.3151], ["Sb", 0.375, 0.375, 0.3151], ["Sb", 0.125, 0.625, 0.3151], ["Sb", 0.375, 0.875, 0.3151], ["Sb", 0.625, 0.125, 0.3151], ["Sb", 0.875, 0.375, 0.3151], ["Sb", 0.625, 0.625, 0.3151], ["Sb", 0.875, 0.875, 0.3151], ["Ga", 0.0, 0.0, 0.2701], ["Ga", 0.25, 0.25, 0.2701], ["Ga", 0.0, 0.5, 0.2701], ["Ga", 0.25, 0.75, 0.2701], ["Ga", 0.5, 0.0, 0.2701], ["Ga", 0.75, 0.25, 0.2701], ["Ga", 0.5, 0.5, 0.2701], ["Ga", 0.75, 0.75, 0.2701], ["Sb", 0.125, 0.375, 0.2251], ["Sb", 0.375, 0.125, 0.2251], ["Sb", 0.125, 0.875, 0.2251], ["Sb", 0.375, 0.625, 0.2251], ["Sb", 0.625, 0.375, 0.2251], ["Sb", 0.875, 0.125, 0.2251], ["Sb", 0.625, 0.875, 0.2251], ["Sb", 0.875, 0.625, 0.2251], ["Ga", 0.0, 0.25, 0.1801], ["Ga", 0.25, 0.0, 0.1801], ["Ga", 0.0, 0.75, 0.1801], ["Ga", 0.25, 0.5, 0.1801], ["Ga", 0.5, 0.25, 0.1801], ["Ga", 0.75, 0.0, 0.1801], ["Ga", 0.5, 0.75, 0.1801], ["Ga", 0.75, 0.5, 0.1801], ["Sb", 0.125, 0.125, 0.1351], ["Sb", 0.375, 0.375, 0.1351], ["Sb", 0.125, 0.625, 0.1351], ["Sb", 0.375, 0.875, 0.1351], ["Sb", 0.625, 0.125, 0.1351], ["Sb", 0.875, 0.375, 0.1351], ["Sb", 0.625, 0.625, 0.1351], ["Sb", 0.875, 0.875, 0.1351], ["Ga", 0.0092, 0.9963, 0.0891], ["Ga", 0.2481, 0.2522, 0.0896], ["Ga", 0.9948, 0.5064, 0.0894], ["Ga", 0.2448, 0.759, 0.0847], ["Ga", 0.4846, 0.0152, 0.0902], ["Ga", 0.7437, 0.2544, 0.0889], ["Ga", 0.4999, 0.5006, 0.089], ["Ga", 0.747, 0.7526, 0.0897], ["Sb", 0.1248, 0.3856, 0.0454], ["Sb", 0.3812, 0.1517, 0.0428], ["Sb", 0.1211, 0.8866, 0.0342], ["Sb", 0.3788, 0.6298, 0.0396], ["Sb", 0.6148, 0.376, 0.0423], ["Sb", 0.8852, 0.1316, 0.049], ["Sb", 0.6234, 0.8951, 0.0496], ["Sb", 0.8701, 0.6306, 0.0428], ["Ga", 0.9787, 0.2805, 0.0016], ["Ga", 0.2491, 0.0491, 0.9952], ["Ga", 0.9535, 0.7779, 0.9929], ["Ga", 0.2154, 0.5336, 0.9984], ["Ga", 0.501, 0.2782, 0.98], ["Ga", 0.7782, 0.9896, 0.006], ["Ga", 0.5371, 0.7467, 0.0047], ["Ga", 0.7521, 0.491, 0.998], ["Si", 0.8145, 0.8413, 0.6975], ["N", 0.4383, 0.3126, 0.7328], ["Si", 0.0215, 0.0076, 0.606], ["O", 0.373, 0.3854, 0.8735], ["N", 0.9352, 0.815, 0.7103], ["Si", 0.1653, 0.7119, 0.7676], ["N", 0.596, 0.6973, 0.7643], ["N", 0.7164, 0.3204, 0.4903], ["O", 0.0759, 0.0961, 0.9052], ["Si", 0.6681, 0.4211, 0.5798], ["O", 0.3276, 0.0189, 0.9503], ["N", 0.7894, 0.8854, 0.6496], ["Si", 0.7725, 0.3755, 0.666], ["Si", 0.4063, 0.4836, 0.5756], ["Si", 0.1164, 0.6787, 0.5051], ["N", 0.7074, 0.439, 0.628], ["O", 0.9001, 0.1735, 0.8736], ["Si", 0.3822, 0.5503, 0.4901], ["N", 0.6216, 0.7245, 0.959], ["N", 0.2001, 0.2742, 0.9018], ["N", 0.7008, 0.7181, 0.5077], ["N", 0.6481, 0.299, 0.9572], ["O", 0.1638, 0.1595, 0.9735], ["Si", 0.0318, 0.8917, 0.5396], ["Si", 0.9977, 0.5041, 0.8678], ["N", 0.1597, 0.2024, 0.8205], ["Si", 0.5373, 0.3002, 0.6946], ["Si", 0.9654, 0.4003, 0.7991], ["N", 0.0152, 0.1356, 0.6258], ["N", 0.2275, 0.4424, 0.7206], ["N", 0.0978, 0.6461, 0.7301], ["Si", 0.5898, 0.5607, 0.7743], ["Si", 0.1183, 0.1626, 0.7237], ["Si", 0.475, 0.1615, 0.5542], ["Si", 0.2606, 0.1544, 0.7875], ["O", 0.6109, 0.6806, 0.5788], ["N", 0.3085, 0.4113, 0.7953], ["N", 0.8418, 0.3926, 0.7668], ["Si", 0.5602, 0.8154, 0.7367], ["O", 0.5593, 0.6107, 0.6487], ["N", 0.3978, 0.1609, 0.8909], ["Si", 0.1658, 0.974, 0.748], ["O", 0.3904, 0.8029, 0.5447], ["Si", 0.6091, 0.6133, 0.9281], ["Si", 0.7992, 0.5828, 0.8118], ["N", 0.2701, 0.6607, 0.4966], ["O", 0.4991, 0.9753, 0.9066], ["Si", 0.5785, 0.4808, 0.6404], ["N", 0.7007, 0.1328, 0.897], ["Si", 0.7821, 0.2319, 0.8761], ["O", 0.872, 0.3993, 0.9815], ["Si", 0.0597, 0.7656, 0.7075], ["N", 0.3037, 0.2809, 0.5088], ["N", 0.2158, 0.7677, 0.5916], ["N", 0.1542, 0.8377, 0.7387], ["O", 0.07, 0.62, 0.8788], ["N", 0.3844, 0.2207, 0.5842], ["N", 0.9475, 0.2509, 0.7995], ["Si", 0.6375, 0.3893, 0.8356], ["Si", 0.0436, 0.6148, 0.9315], ["N", 0.9087, 0.5112, 0.8293], ["O", 0.8032, 0.4781, 0.6938], ["Si", 0.9141, 0.3805, 0.9354], ["Si", 0.3137, 0.3405, 0.7089], ["N", 0.9805, 0.74, 0.9389], ["Si", 0.1485, 0.2971, 0.8569], ["N", 0.1555, 0.219, 0.5659], ["N", 0.5317, 0.4477, 0.5944], ["N", 0.7124, 0.829, 0.7306], ["N", 0.8247, 0.7222, 0.5773], ["N", 0.4243, 0.4687, 0.5274], ["O", 0.7438, 0.1173, 0.5273], ["Si", 0.4664, 0.4328, 0.9051], ["N", 0.0083, 0.8159, 0.5837], ["O", 0.1036, 0.8142, 0.5097], ["O", 0.4633, 0.5289, 0.7752], ["N", 0.6413, 0.528, 0.4671], ["O", 0.7916, 0.77, 0.9006], ["O", 0.6791, 0.8912, 0.5824], ["N", 0.0924, 0.7102, 0.8068], ["Si", 0.1338, 0.205, 0.6161], ["Si", 0.5138, 0.6673, 0.6096], ["N", 0.6821, 0.2821, 0.6915], ["Si", 0.3655, 0.2128, 0.6359], ["Si", 0.4239, 0.3255, 0.7855], ["N", 0.399, 0.6172, 0.5881], ["O", 0.4432, 0.7844, 0.6192], ["N", 0.0032, 0.2787, 0.9459], ["Si", 0.7436, 0.4579, 0.4942], ["O", 0.6819, 0.9204, 0.9257], ["Si", 0.7013, 0.7612, 0.8605], ["Si", 0.3235, 0.7578, 0.8461], ["Si", 0.4421, 0.8733, 0.6584], ["O", 0.5215, 0.4195, 0.6756], ["N", 0.0867, 0.6229, 0.4613], ["Si", 0.2175, 0.0085, 0.6596], ["O", 0.0054, 0.0413, 0.8344], ["N", 0.0707, 0.4338, 0.7668], ["N", 0.0308, 0.494, 0.6814], ["N", 0.5314, 0.0442, 0.5577], ["N", 0.2255, 0.2448, 0.7458], ["N", 0.6747, 0.085, 0.6233], ["Si", 0.6047, 0.6459, 0.4854], ["N", 0.0638, 0.3957, 0.8462], ["Si", 0.7341, 0.7294, 0.7679], ["Si", 0.1174, 0.8095, 0.6197], ["O", 0.9471, 0.1626, 0.5409], ["O", 0.3697, 0.8632, 0.4697], ["Si", 0.7907, 0.0264, 0.6392], ["N", 0.6709, 0.5155, 0.8147], ["Si", 0.7999, 0.8525, 0.5993], ["Si", 0.9218, 0.8268, 0.9055], ["N", 0.412, 0.3487, 0.9419], ["N", 0.1101, 0.9407, 0.6365], ["Si", 0.2297, 0.4138, 0.6294], ["Si", 0.3497, 0.5533, 0.7977], ["N", 0.3835, 0.1992, 0.8058], ["N", 0.4335, 0.7897, 0.8743], ["Si", 0.7767, 0.4894, 0.74], ["Si", 0.0787, 0.591, 0.6477], ["O", 0.7693, 0.1754, 0.7555], ["Si", 0.3911, 0.935, 0.789], ["N", 0.693, 0.5159, 0.9455], ["O", 0.3234, 0.8274, 0.8058], ["Si", 0.7345, 0.1609, 0.7101], ["Si", 0.2758, 0.2851, 0.5579], ["N", 0.7602, 0.0868, 0.9646], ["Si", 0.0936, 0.7372, 0.8523], ["N", 0.2468, 0.1319, 0.636], ["N", 0.4458, 0.9933, 0.8333], ["N", 0.9218, 0.9542, 0.5123], ["N", 0.8918, 0.3151, 0.6524], ["Si", 0.8125, 0.2686, 0.7874], ["Si", 0.6553, 0.1651, 0.9469], ["N", 0.7356, 0.2842, 0.8305], ["Si", 0.3395, 0.743, 0.5838], ["O", 0.0228, 0.637, 0.5368], ["N", 0.0336, 0.2427, 0.6972], ["O", 0.5054, 0.8029, 0.6912], ["Si", 0.4251, 0.3478, 0.5007], ["Si", 0.9398, 0.187, 0.6646], ["O", 0.5364, 0.3479, 0.8076], ["N", 0.0849, 0.0076, 0.5605], ["Si", 0.6856, 0.3908, 0.9235], ["Si", 0.5958, 0.9915, 0.5957], ["N", 0.6184, 0.6642, 0.8796], ["Si", 0.1094, 0.1993, 0.9336], ["N", 0.1781, 0.0482, 0.7043], ["Si", 0.507, 0.905, 0.8677], ["N", 0.5256, 0.1299, 0.9602], ["Si", 0.4361, 0.0671, 0.9312], ["N", 0.4856, 0.1947, 0.6623], ["Si", 0.1987, 0.3817, 0.766], ["Si", 0.5732, 0.0858, 0.66], ["O", 0.642, 0.4841, 0.7396], ["O", 0.6862, 0.2953, 0.5668], ["N", 0.1134, 0.3375, 0.6309], ["Si", 0.9694, 0.0627, 0.88], ["N", 0.5165, 0.9739, 0.6386], ["N", 0.4058, 0.4328, 0.459], ["N", 0.2763, 0.0188, 0.7769], ["O", 0.3182, 0.9184, 0.6628], ["N", 0.8691, 0.9938, 0.5933], ["O", 0.9959, 0.5925, 0.6094], ["N", 0.2861, 0.4105, 0.5832], ["N", 0.5939, 0.3962, 0.8841], ["N", 0.4744, 0.5696, 0.9159], ["N", 0.9646, 0.5001, 0.9164], ["N", 0.1486, 0.5963, 0.9593], ["O", 0.6334, 0.0754, 0.7031], ["O", 0.6303, 0.872, 0.8523], ["Si", 0.6712, 0.2352, 0.5242], ["N", 0.1117, 0.1253, 0.4879], ["Si", 0.4766, 0.6559, 0.8752], ["N", 0.771, 0.7236, 0.8193], ["N", 0.5226, 0.242, 0.5166], ["Si", 0.375, 0.7632, 0.5], ["Si", 0.9632, 0.684, 0.577], ["Si", 0.0802, 0.1331, 0.5366], ["N", 0.3747, 0.6229, 0.8404], ["N", 0.8372, 0.1032, 0.6787], ["N", 0.7261, 0.5113, 0.5442], ["Si", 0.861, 0.0613, 0.5409], ["N", 0.4859, 0.9097, 0.7571], ["N", 0.8668, 0.4471, 0.469], ["O", 0.2114, 0.7753, 0.8702], ["Si", 0.101, 0.5124, 0.725], ["N", 0.8219, 0.8548, 0.9797], ["Si", 0.4183, 0.1216, 0.8451], ["Si", 0.3402, 0.2863, 0.9052], ["N", 0.0707, 0.0826, 0.7618], ["N", 0.3201, 0.334, 0.6584], ["Si", 0.7242, 0.8138, 0.9487], ["Si", 0.0328, 0.1427, 0.8049], ["Si", 0.7195, 0.6556, 0.5526], ["O", 0.2766, 0.6331, 0.7708], ["N", 0.4703, 0.6651, 0.4857], ["N", 0.088, 0.7265, 0.6586], ["N", 0.8075, 0.3463, 0.9044], ["Si", 0.0192, 0.3625, 0.6675], ["N", 0.889, 0.967, 0.9026], ["O", 0.2005, 0.5404, 0.6377], ["Si", 0.7669, 0.023, 0.9204], ["O", 0.9949, 0.8165, 0.8665], ["N", 0.8101, 0.6114, 0.7609]]}, "structure_after_r2scan": {"lattice_angstrom": [[12.272, 0.0, 0.0], [0.0, 12.272, 0.0], [0.0, 0.0, 34.075]], "sites_fractional": [["Ga", 0.0449, 0.0231, 0.4542], ["Ga", 0.2263, 0.215, 0.4676], ["Ga", 0.9826, 0.5165, 0.4487], ["Ga", 0.2213, 0.6666, 0.4399], ["Ga", 0.4554, 0.9351, 0.4409], ["Ga", 0.8189, 0.3029, 0.4514], ["Ga", 0.5448, 0.4697, 0.4322], ["Ga", 0.81, 0.8268, 0.4853], ["Sb", 0.1229, 0.3654, 0.4128], ["Sb", 0.3679, 0.1192, 0.4117], ["Sb", 0.1351, 0.8615, 0.4096], ["Sb", 0.3892, 0.6019, 0.3961], ["Sb", 0.6618, 0.3421, 0.3926], ["Sb", 0.8885, 0.1245, 0.4137], ["Sb", 0.6334, 0.825, 0.4198], ["Sb", 0.8642, 0.6446, 0.4034], ["Ga", 0.0037, 0.25, 0.3624], ["Ga", 0.2475, 0.9972, 0.362], ["Ga", 1.0, 0.7549, 0.3606], ["Ga", 0.2391, 0.4846, 0.3603], ["Ga", 0.4942, 0.2413, 0.3601], ["Ga", 0.7474, 0.9932, 0.3665], ["Ga", 0.4998, 0.7524, 0.3598], ["Ga", 0.7539, 0.5089, 0.3584], ["Sb", 0.125, 0.125, 0.3151], ["Sb", 0.375, 0.375, 0.3151], ["Sb", 0.125, 0.625, 0.3151], ["Sb", 0.375, 0.875, 0.3151], ["Sb", 0.625, 0.125, 0.3151], ["Sb", 0.875, 0.375, 0.3151], ["Sb", 0.625, 0.625, 0.3151], ["Sb", 0.875, 0.875, 0.3151], ["Ga", 0.0, 0.0, 0.2701], ["Ga", 0.25, 0.25, 0.2701], ["Ga", 0.0, 0.5, 0.2701], ["Ga", 0.25, 0.75, 0.2701], ["Ga", 0.5, 0.0, 0.2701], ["Ga", 0.75, 0.25, 0.2701], ["Ga", 0.5, 0.5, 0.2701], ["Ga", 0.75, 0.75, 0.2701], ["Sb", 0.125, 0.375, 0.2251], ["Sb", 0.375, 0.125, 0.2251], ["Sb", 0.125, 0.875, 0.2251], ["Sb", 0.375, 0.625, 0.2251], ["Sb", 0.625, 0.375, 0.2251], ["Sb", 0.875, 0.125, 0.2251], ["Sb", 0.625, 0.875, 0.2251], ["Sb", 0.875, 0.625, 0.2251], ["Ga", 0.0, 0.25, 0.1801], ["Ga", 0.25, 0.0, 0.1801], ["Ga", 0.0, 0.75, 0.1801], ["Ga", 0.25, 0.5, 0.1801], ["Ga", 0.5, 0.25, 0.1801], ["Ga", 0.75, 0.0, 0.1801], ["Ga", 0.5, 0.75, 0.1801], ["Ga", 0.75, 0.5, 0.1801], ["Sb", 0.125, 0.125, 0.1351], ["Sb", 0.375, 0.375, 0.1351], ["Sb", 0.125, 0.625, 0.1351], ["Sb", 0.375, 0.875, 0.1351], ["Sb", 0.625, 0.125, 0.1351], ["Sb", 0.875, 0.375, 0.1351], ["Sb", 0.625, 0.625, 0.1351], ["Sb", 0.875, 0.875, 0.1351], ["Ga", 0.0116, 0.994, 0.0893], ["Ga", 0.2497, 0.2505, 0.0906], ["Ga", 0.9954, 0.5049, 0.0899], ["Ga", 0.2465, 0.7564, 0.0848], ["Ga", 0.4867, 0.0125, 0.0908], ["Ga", 0.7449, 0.2523, 0.0896], ["Ga", 0.5004, 0.5, 0.0895], ["Ga", 0.7484, 0.7496, 0.0896], ["Sb", 0.123, 0.378, 0.0473], ["Sb", 0.3819, 0.1472, 0.0441], ["Sb", 0.1213, 0.8808, 0.0342], ["Sb", 0.3786, 0.6245, 0.0398], ["Sb", 0.6141, 0.3711, 0.0437], ["Sb", 0.8832, 0.1258, 0.05], ["Sb", 0.6225, 0.8903, 0.0499], ["Sb", 0.8706, 0.6249, 0.0428], ["Ga", 0.979, 0.2717, 0.0041], ["Ga", 0.2493, 0.0401, 0.9977], ["Ga", 0.9567, 0.7704, 0.9937], ["Ga", 0.2157, 0.5245, 0.0017], ["Ga", 0.5049, 0.2654, 0.9825], ["Ga", 0.7795, 0.9792, 0.0076], ["Ga", 0.5379, 0.7403, 0.0054], ["Ga", 0.7539, 0.4823, 0.9996], ["Si", 0.818, 0.8283, 0.7008], ["N", 0.4421, 0.3023, 0.7353], ["Si", 0.0231, 0.9956, 0.6082], ["O", 0.3745, 0.372, 0.876], ["N", 0.937, 0.8027, 0.7164], ["Si", 0.182, 0.6994, 0.7696], ["N", 0.5985, 0.6824, 0.7669], ["N", 0.7145, 0.3183, 0.4924], ["O", 0.0771, 0.0825, 0.9098], ["Si", 0.6716, 0.4143, 0.5816], ["O", 0.3297, 0.0122, 0.9535], ["N", 0.7957, 0.8727, 0.6532], ["Si", 0.7763, 0.3648, 0.6677], ["Si", 0.4096, 0.4722, 0.5783], ["Si", 0.1221, 0.6675, 0.5092], ["N", 0.712, 0.4298, 0.6302], ["O", 0.9051, 0.1623, 0.877], ["Si", 0.4007, 0.5438, 0.4932], ["N", 0.6241, 0.7129, 0.9607], ["N", 0.2032, 0.2607, 0.9046], ["N", 0.7112, 0.7186, 0.5104], ["N", 0.6517, 0.2871, 0.96], ["O", 0.165, 0.1523, 0.9773], ["Si", 0.0262, 0.8753, 0.5431], ["Si", 0.0016, 0.4922, 0.8708], ["N", 0.1643, 0.1914, 0.8229], ["Si", 0.5413, 0.289, 0.6968], ["Si", 0.9704, 0.3884, 0.8021], ["N", 0.019, 0.1237, 0.628], ["N", 0.2311, 0.4305, 0.7234], ["N", 0.0997, 0.6337, 0.736], ["Si", 0.5949, 0.5461, 0.7774], ["Si", 0.1231, 0.1505, 0.7256], ["Si", 0.4779, 0.1487, 0.5561], ["Si", 0.2646, 0.1432, 0.7895], ["O", 0.6116, 0.6744, 0.581], ["N", 0.3111, 0.4001, 0.7979], ["N", 0.847, 0.3816, 0.7701], ["Si", 0.5624, 0.8009, 0.7394], ["O", 0.5633, 0.6008, 0.6511], ["N", 0.4023, 0.1488, 0.8935], ["Si", 0.1707, 0.9625, 0.7505], ["O", 0.3906, 0.7938, 0.549], ["Si", 0.6088, 0.6018, 0.9294], ["Si", 0.8024, 0.5702, 0.8145], ["N", 0.2775, 0.6521, 0.5006], ["O", 0.4982, 0.9589, 0.9099], ["Si", 0.5833, 0.471, 0.6429], ["N", 0.7044, 0.1219, 0.8989], ["Si", 0.787, 0.2204, 0.8783], ["O", 0.8738, 0.3896, 0.9842], ["Si", 0.0612, 0.7521, 0.7122], ["N", 0.3114, 0.271, 0.511], ["N", 0.2162, 0.7499, 0.5964], ["N", 0.1565, 0.8249, 0.7432], ["O", 0.0776, 0.6063, 0.8829], ["N", 0.3873, 0.2075, 0.5865], ["N", 0.9514, 0.2389, 0.8027], ["Si", 0.6411, 0.3756, 0.8382], ["Si", 0.0436, 0.6051, 0.9344], ["N", 0.9141, 0.5014, 0.8321], ["O", 0.8071, 0.466, 0.6963], ["Si", 0.916, 0.3695, 0.938], ["Si", 0.3184, 0.3306, 0.7108], ["N", 0.981, 0.7311, 0.9397], ["Si", 0.1547, 0.2865, 0.8591], ["N", 0.1591, 0.2038, 0.5673], ["N", 0.5353, 0.438, 0.5974], ["N", 0.7144, 0.8154, 0.7335], ["N", 0.8262, 0.7085, 0.5812], ["N", 0.4304, 0.4581, 0.5306], ["O", 0.7456, 0.1101, 0.5307], ["Si", 0.4678, 0.4205, 0.9072], ["N", 0.0082, 0.8025, 0.5883], ["O", 0.0999, 0.8018, 0.513], ["O", 0.4702, 0.5096, 0.7809], ["N", 0.6516, 0.5349, 0.4679], ["O", 0.791, 0.7581, 0.902], ["O", 0.6852, 0.8807, 0.586], ["N", 0.1401, 0.6852, 0.8144], ["Si", 0.1367, 0.1929, 0.6176], ["Si", 0.5164, 0.6561, 0.6118], ["N", 0.6862, 0.271, 0.6937], ["Si", 0.3692, 0.2014, 0.638], ["Si", 0.4281, 0.3157, 0.7878], ["N", 0.4002, 0.6046, 0.5919], ["O", 0.4439, 0.7718, 0.6225], ["N", 0.0062, 0.2692, 0.9489], ["Si", 0.744, 0.457, 0.4959], ["O", 0.6846, 0.9102, 0.9281], ["Si", 0.6989, 0.749, 0.8621], ["Si", 0.3151, 0.7449, 0.848], ["Si", 0.4448, 0.8608, 0.661], ["O", 0.5271, 0.409, 0.6782], ["N", 0.0946, 0.6104, 0.4656], ["Si", 0.2208, 0.9971, 0.6615], ["O", 0.0123, 0.0307, 0.8373], ["N", 0.0758, 0.4215, 0.77], ["N", 0.0349, 0.4821, 0.685], ["N", 0.5342, 0.0321, 0.5613], ["N", 0.2299, 0.2329, 0.748], ["N", 0.6779, 0.0731, 0.6268], ["Si", 0.6192, 0.6662, 0.4774], ["N", 0.0667, 0.3834, 0.8496], ["Si", 0.7365, 0.7159, 0.7703], ["Si", 0.1185, 0.7964, 0.6235], ["O", 0.9505, 0.1425, 0.5397], ["O", 0.3702, 0.8587, 0.4752], ["Si", 0.7939, 0.0143, 0.6424], ["N", 0.6757, 0.5019, 0.8181], ["Si", 0.8057, 0.8398, 0.6024], ["Si", 0.9224, 0.8127, 0.9048], ["N", 0.4146, 0.3363, 0.9444], ["N", 0.1131, 0.9294, 0.6387], ["Si", 0.2331, 0.4019, 0.6313], ["Si", 0.3524, 0.5421, 0.7992], ["N", 0.3866, 0.1893, 0.8082], ["N", 0.4297, 0.7769, 0.8755], ["Si", 0.7817, 0.4763, 0.7425], ["Si", 0.0823, 0.5792, 0.651], ["O", 0.7727, 0.165, 0.7579], ["Si", 0.3939, 0.9235, 0.7919], ["N", 0.6924, 0.5047, 0.9476], ["O", 0.323, 0.8185, 0.8085], ["Si", 0.7385, 0.1502, 0.7124], ["Si", 0.2798, 0.2726, 0.5596], ["N", 0.7654, 0.0758, 0.966], ["Si", 0.1032, 0.7231, 0.857], ["N", 0.2496, 0.1215, 0.6388], ["N", 0.4464, 0.9822, 0.836], ["N", 0.9021, 0.9239, 0.5213], ["N", 0.8957, 0.3034, 0.6556], ["Si", 0.8173, 0.257, 0.7898], ["Si", 0.6595, 0.1536, 0.9485], ["N", 0.7413, 0.273, 0.8332], ["Si", 0.3399, 0.7298, 0.5869], ["O", 0.0287, 0.6239, 0.5411], ["N", 0.0379, 0.2304, 0.6994], ["O", 0.5057, 0.7902, 0.6944], ["Si", 0.4329, 0.3391, 0.5029], ["Si", 0.9436, 0.1749, 0.6667], ["O", 0.5412, 0.3308, 0.8106], ["N", 0.0819, 0.9922, 0.5617], ["Si", 0.6876, 0.3788, 0.9259], ["Si", 0.6001, 0.9795, 0.5987], ["N", 0.6156, 0.6531, 0.8813], ["Si", 0.1119, 0.1889, 0.9365], ["N", 0.1816, 0.0349, 0.7067], ["Si", 0.5039, 0.8919, 0.87], ["N", 0.5302, 0.1165, 0.9628], ["Si", 0.4392, 0.0553, 0.9336], ["N", 0.488, 0.1824, 0.6655], ["Si", 0.2029, 0.3683, 0.7683], ["Si", 0.5766, 0.0739, 0.6629], ["O", 0.6472, 0.4691, 0.743], ["O", 0.6914, 0.2883, 0.5692], ["N", 0.1173, 0.3254, 0.6332], ["Si", 0.974, 0.0512, 0.8825], ["N", 0.5213, 0.9606, 0.6421], ["N", 0.4212, 0.4265, 0.462], ["N", 0.2805, 0.0074, 0.7793], ["O", 0.3211, 0.907, 0.6658], ["N", 0.8722, 0.9849, 0.5978], ["O", 0.9979, 0.5805, 0.6135], ["N", 0.2897, 0.397, 0.5855], ["N", 0.5956, 0.3832, 0.8867], ["N", 0.4736, 0.5576, 0.9178], ["N", 0.9664, 0.4896, 0.9193], ["N", 0.1425, 0.5936, 0.9657], ["O", 0.6369, 0.065, 0.7061], ["O", 0.6282, 0.8597, 0.8551], ["Si", 0.6743, 0.23, 0.5263], ["N", 0.1252, 0.1115, 0.4894], ["Si", 0.4729, 0.6444, 0.8768], ["N", 0.7717, 0.7114, 0.8218], ["N", 0.5277, 0.2315, 0.5196], ["Si", 0.3809, 0.7546, 0.5037], ["Si", 0.9646, 0.6701, 0.5805], ["Si", 0.0846, 0.1169, 0.5371], ["N", 0.37, 0.6104, 0.8426], ["N", 0.8417, 0.0914, 0.6818], ["N", 0.7255, 0.5058, 0.5463], ["Si", 0.8589, 0.0468, 0.5443], ["N", 0.491, 0.8946, 0.7613], ["N", 0.8712, 0.4389, 0.4733], ["O", 0.2125, 0.7731, 0.8777], ["Si", 0.105, 0.5002, 0.7283], ["N", 0.8218, 0.8427, 0.9826], ["Si", 0.4225, 0.1116, 0.8472], ["Si", 0.3433, 0.2731, 0.9077], ["N", 0.0767, 0.0715, 0.7644], ["N", 0.3238, 0.3231, 0.6606], ["Si", 0.7269, 0.8027, 0.9503], ["Si", 0.0383, 0.1319, 0.8074], ["Si", 0.7191, 0.6492, 0.554], ["O", 0.2952, 0.6232, 0.7676], ["N", 0.4807, 0.662, 0.49], ["N", 0.0902, 0.7143, 0.6635], ["N", 0.8097, 0.3341, 0.9073], ["Si", 0.0237, 0.3509, 0.6698], ["N", 0.8919, 0.9532, 0.9034], ["O", 0.2036, 0.5274, 0.6413], ["Si", 0.7703, 0.0113, 0.9217], ["O", 0.9931, 0.7944, 0.8652], ["N", 0.8132, 0.5986, 0.7639]]}, "definitions": "The barrier for holes is the channel's valence edge less the insulator's, and that for electrons is the insulator's conduction edge less the channel's. By our own rule, the glass's valence edge passes over one filled level for every 20 anions, which in oxides usually puts it 0.2 to 0.7 eV under the highest, and with nitrogen can put it further. Its conduction edge passes over up to as many empty levels that are spread over fewer than ten atoms.", "notes_on_the_results": {"why_null": "Most of this design's stacks have no gap, so charge can cross their interfaces and pin the line-up. The mean barriers are left null, as are those of each stack with no gap."}, "run_times": ["r²SCAN and HSE06 on the channel's crystal in our DFT code (8 atoms): 64 s on 16 vCPUs (AMD EPYC).", "melt, quench and vibrations of the glass with PET-MAD, 6 runs (129 atoms): 2,822 to 3,154 s each on 4 vCPUs (AMD EPYC).", "r²SCAN relaxation of the glass in our DFT code, 5 runs (129 atoms): 83 to 142 s each on 16 vCPUs (AMD EPYC, Intel Xeon).", "levels of the glass in our DFT code, once with HSE06 and twice with dielectric-dependent PBE0, 5 runs (129 atoms): 141 to 441 s each on 16 vCPUs (AMD EPYC, Intel Xeon).", "r²SCAN relaxation of the glass in our DFT code, with no result: 363 s on 16 vCPUs (Intel Xeon).", "melt and quench of the insulator on the channel with PET-MAD, 10 runs (293 atoms): 664 to 1,988 s each on 16 vCPUs (AMD EPYC, Intel Xeon).", "r²SCAN relaxation of the stack in our DFT code, 10 runs (293 atoms): 359 to 579 s each on 16 vCPUs (AMD EPYC, Intel Xeon)."]}